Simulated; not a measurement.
{"material": "amorphous SiO₂/largely crystalline HfO₂ with an oxide layer of 50% Dy and 50% Ra, at 3.6×10¹⁴ cations/cm²", "family": "thinner and thicker dipole layers between amorphous silica and largely crystalline hafnia", "design": {"dopant": "Ra", "codopant": "Dy", "share": 50, "cations": 4}, "added_cations_1e14_per_cm2": {"Dy": 1.81, "Ra": 1.81}, "method": "Learned potentials made this structure. NEP89 quenched the two films, and PET-MAD relaxed them, and then, with every mass set to 25 u, melted the middle of the stack at 5000 K, held it at 3200 K for 4.5 ps, cooled it to 1400 K in 9 ps and then to 100 K, and relaxed it. r²SCAN in our DFT code at 500 eV (PAW, Γ point, dipole correction) then relaxed it for up to 12 steps, towards 0.12 eV/Å. Atoms tagged 0 stayed where the potentials put them, and those tagged 2 moved as one body. The undoped stacks' and crystalline oxides' values were calculated beforehand in our DFT code, with the same PAW files. A threshold shift is the vacuum step of a blank, which is the same stack with a layer of HfO₂, less this stack's. The learned potential is poor for open 4f shells, so it melted Y in place of Dy, and only the DFT relaxation tells the two apart. There Dy is trivalent, with its 4f electrons held in the core, so their levels are left out of the gap. The blank's layer has as many cations as this one. What HSE06 adds to the blank is taken from a blank with eight. No cell was tested for whether bonds still join the silica to the hafnia.", "check_against_measurements": "At this dose the method failed its check. With La, Al and Y, mean shifts from the blank were 0.165 V off, where predicting no shift gives 0.166, though the three came out in the measured order. From the stack with no layer, which wasn't the check's zero, they were 0.05 V off. The measured values were interpolated or scaled from other doses, and the other elements and quantities are unchecked at this one. Measured with Dy alone, in other stacks: about −0.25 V from a 1 nm cap, of which an unknown share reached the interface (Van Elshocht et al., Journal of Vacuum Science and Technology B 27, 209, 2009). No measured shift was compared for Ra.", "limits": "There is no silicon channel, gate metal or fixed charge, and the layer was put at the interface by hand. The potentials have no explicit long-range electrostatics. PET-MAD's energies favour large dipoles more than r²SCAN's do, so it probably exaggerates differences between layers. The slab's free faces can set its gap. The melt's height is fixed by an assumed volume for each oxide, which the added thickness mostly repeats.", "note": "This is one small glass. Its step scatters from glass to glass by 0.6 to 1.2 V, depending on the layer, so only the mean of many is a prediction. A state's shares are as our DFT code divides it among the atoms, and another division would give other shares.", "caution": "Some of these results are doubtful; see the notes after them.", "zero_of_the_shifts": "The blank only adds HfO₂ to HfO₂, which should shift nothing, yet its vacuum step lies 0.21 ± 0.05 V from that of the stack with no layer, for an unknown cause. So the zero of these shifts is unsure by about that much, and those from the blank were mostly more negative than the measured ones.", "threshold_shift_of_all_cells_V": {"mean": -0.518, "standard_error": 0.079, "cells": 128, "mean_from_the_stack_with_no_layer": -0.305}, "r2SCAN": {"vacuum_step_hafnia_less_silica_eV": -1.023, "slab_gap_eV": 3.869, "highest_filled_state_shares": {"O": 0.96, "Si": 0.0, "Hf": 0.04, "Ra": 0.0, "Dy": 0.0}, "lowest_empty_state_shares": {"O": 0.43, "Si": 0.0, "Hf": 0.55, "Ra": 0.01, "Dy": 0.0}, "threshold_shift_V": -0.225, "largest_force_left_eV_per_angstrom": 0.079, "dopants": {"Dy": {"effective_coordination_number": 4.86, "oxygen_bond_angstrom": 2.24, "share_of_its_oxygens_on_Si": 0.64, "share_of_its_oxygens_on_Hf": 0.64}, "Ra": {"effective_coordination_number": 5.74, "oxygen_bond_angstrom": 2.802, "share_of_its_oxygens_on_Si": 0.0, "share_of_its_oxygens_on_Hf": 1.0}}, "Si_O_Si_bridges": 42, "oxygens_on_one_Si": 12, "O_O_bonds": 0}, "structure_from_the_learned_potentials": {"cell_angstrom": [10.5, 10.5, 28.0], "elements": "O O O O O O O O O O Si O O Si O Si O Si Si Si O O Si O Si Si O O O O O O O O O Si Si Si Si O O O O Si Si Si Si O O O O O O Si O Si Si Si O Si Si O O O Si O O O O O O O Hf O O Hf O O O Hf Hf O Hf O Hf Hf Hf Hf O Hf O O Hf O O O Hf Hf Hf O O O O O O O O O O O O Hf Hf O Hf Hf O O O Hf O O Hf O O O O O Hf O O O O O O Hf O O Hf O O O O Hf Ra O O Ra Dy O O O Dy", "tags": "000000101001100110010111001110000001011111110011010100101011101010111111111211222211112211212122112222211112221211221211111121212122122122112222111111111", "positions_angstrom": [[5.554, 1.892, 6.149], [6.562, 4.452, 5.641], [10.26, 9.547, 7.586], [0.335, 1.472, 8.705], [4.855, 10.169, 7.513], [3.696, 0.195, 5.173], [8.674, 4.616, 15.02], [0.95, 10.071, 5.259], [0.571, 8.293, 12.306], [6.982, 8.707, 7.614], [5.445, 3.518, 6.443], [0.351, 10.229, 14.558], [3.891, 0.001, 11.567], [2.313, 3.588, 6.077], [0.058, 5.784, 7.852], [3.746, 6.937, 9.675], [2.915, 9.392, 14.986], [0.138, 5.9, 6.237], [1.889, 1.726, 8.309], [5.001, 9.346, 11.198], [4.656, 7.613, 8.418], [2.121, 6.836, 9.365], [3.31, 7.871, 15.447], [7.736, 3.316, 9.43], [2.177, 0.62, 5.633], [10.296, 10.442, 8.915], [8.468, 4.848, 11.694], [1.88, 1.316, 12.144], [9.647, 2.639, 11.022], [8.821, 9.131, 5.556], [3.919, 3.954, 5.985], [5.776, 3.847, 8.033], [0.394, 7.495, 5.888], [2.238, 0.575, 7.241], [6.264, 9.827, 5.373], [7.64, 10.292, 12.142], [7.304, 8.705, 6.001], [3.091, 1.44, 11.137], [0.563, 6.219, 9.357], [4.81, 7.497, 15.904], [8.783, 0.606, 9.305], [6.755, 5.777, 10.064], [4.116, 7.962, 10.968], [4.261, 4.365, 11.303], [7.601, 5.665, 6.083], [6.919, 4.729, 8.837], [8.39, 1.969, 10.171], [6.157, 9.553, 12.328], [7.612, 5.646, 7.705], [4.158, 5.38, 10.003], [9.173, 5.46, 5.636], [8.093, 0.256, 13.639], [2.057, 3.175, 7.624], [10.387, 9.056, 6.044], [0.432, 9.709, 10.182], [5.102, 0.3, 6.029], [6.974, 5.451, 11.674], [5.566, 8.991, 8.379], [0.37, 4.897, 10.298], [10.124, 8.558, 11.066], [9.913, 4.197, 11.412], [7.103, 7.134, 5.546], [5.778, 4.339, 11.901], [1.957, 2.213, 5.21], [10.13, 4.205, 14.394], [1.336, 4.87, 5.727], [5.812, 9.589, 9.836], [6.832, 6.483, 12.875], [4.031, 2.75, 11.252], [10.03, 7.314, 10.007], [2.827, 1.396, 9.556], [7.442, 1.206, 11.312], [2.864, 4.926, 14.159], [10.275, 2.592, 14.572], [7.4, 7.676, 18.664], [1.327, 7.268, 21.295], [4.704, 4.791, 14.782], [2.12, 4.678, 17.471], [8.327, 5.902, 22.771], [10.077, 4.603, 22.4], [4.83, 2.018, 21.298], [4.83, 5.899, 22.767], [0.697, 6.082, 17.439], [8.566, 10.124, 18.968], [1.66, 2.969, 16.437], [9.217, 1.01, 15.07], [6.575, 9.851, 22.397], [6.58, 4.606, 22.398], [1.409, 9.839, 18.534], [6.863, 0.786, 18.757], [6.576, 8.379, 21.005], [1.357, 7.028, 19.136], [1.326, 2.017, 21.299], [9.544, 5.191, 17.768], [1.326, 8.708, 22.82], [8.325, 0.65, 22.774], [5.779, 8.243, 17.572], [10.152, 0.989, 18.587], [10.075, 9.853, 22.398], [3.078, 3.128, 21.014], [10.077, 3.129, 21.012], [8.324, 8.708, 22.817], [4.831, 3.459, 22.824], [0.794, 4.894, 15.346], [1.836, 0.897, 16.688], [6.673, 4.623, 16.893], [2.651, 6.91, 14.387], [4.824, 0.649, 22.77], [10.077, 8.378, 21.008], [3.077, 8.38, 21.008], [1.41, 1.919, 19.194], [8.327, 7.267, 21.293], [2.804, 8.369, 18.818], [3.568, 2.492, 17.198], [4.826, 7.267, 21.293], [3.078, 4.603, 22.4], [4.594, 7.344, 19.024], [1.328, 5.898, 22.768], [7.726, 1.966, 16.07], [8.406, 3.738, 16.994], [9.712, 10.418, 16.791], [2.398, 7.785, 16.845], [8.595, 8.649, 17.433], [10.346, 7.89, 16.783], [8.328, 3.46, 22.824], [10.216, 2.509, 17.189], [10.074, 5.85, 20.812], [8.287, 2.191, 18.952], [8.327, 2.016, 21.3], [2.59, 3.007, 14.695], [1.326, 3.456, 22.827], [3.07, 0.601, 20.813], [3.119, 4.943, 12.261], [3.077, 5.852, 20.814], [10.073, 0.6, 20.814], [3.1, 0.997, 18.446], [4.827, 8.707, 22.821], [6.574, 0.601, 20.814], [1.121, 9.578, 16.28], [4.128, 9.728, 18.003], [1.324, 0.648, 22.772], [6.579, 5.851, 20.81], [6.58, 3.13, 21.01], [3.076, 9.854, 22.398], [5.114, 2.056, 14.869], [5.003, 1.694, 19.151], [0.123, 4.476, 12.873], [4.597, 4.6, 18.51], [1.819, 9.841, 12.986], [6.66, 10.019, 17.245], [7.34, 7.784, 16.129], [8.675, 9.207, 11.488], [6.605, 6.012, 14.986]]}, "structure_after_r2SCAN": {"cell_angstrom": [10.5, 10.5, 28.0], "elements": "O O O O O O O O O O Si O O Si O Si O Si Si Si O O Si O Si Si O O O O O O O O O Si Si Si Si O O O O Si Si Si Si O O O O O O Si O Si Si Si O Si Si O O O Si O O O O O O O Hf O O Hf O O O Hf Hf O Hf O Hf Hf Hf Hf O Hf O O Hf O O O Hf Hf Hf O O O O O O O O O O O O Hf Hf O Hf Hf O O O Hf O O Hf O O O O O Hf O O O O O O Hf O O Hf O O O O Hf Ra O O Ra Dy O O O Dy", "tags": "000000101001100110010111001110000001011111110011010100101011101010111111111211222211112211212122112222211112221211221211111121212122122122112222111111111", "positions_angstrom": [[5.554, 1.892, 6.149], [6.562, 4.452, 5.641], [10.26, 9.547, 7.586], [0.335, 1.472, 8.705], [4.855, 10.169, 7.513], [3.696, 0.195, 5.173], [8.725, 4.617, 15.004], [0.95, 10.071, 5.259], [0.582, 8.276, 12.293], [6.982, 8.707, 7.614], [5.445, 3.518, 6.443], [0.406, 10.242, 14.517], [3.895, -0.028, 11.524], [2.313, 3.588, 6.077], [0.058, 5.784, 7.852], [3.759, 6.917, 9.67], [2.97, 9.384, 14.892], [0.138, 5.9, 6.237], [1.889, 1.726, 8.309], [5.014, 9.321, 11.191], [4.656, 7.613, 8.418], [2.133, 6.817, 9.362], [3.403, 7.878, 15.376], [7.73, 3.31, 9.429], [2.177, 0.62, 5.633], [10.296, 10.442, 8.915], [8.487, 4.842, 11.661], [1.908, 1.332, 12.095], [9.651, 2.629, 11.009], [8.821, 9.131, 5.556], [3.919, 3.954, 5.985], [5.776, 3.847, 8.033], [0.394, 7.495, 5.888], [2.238, 0.575, 7.241], [6.264, 9.827, 5.373], [7.644, 10.276, 12.148], [7.304, 8.705, 6.001], [3.135, 1.431, 11.107], [0.573, 6.211, 9.354], [4.916, 7.545, 15.82], [8.784, 0.605, 9.291], [6.773, 5.794, 10.048], [4.138, 7.93, 10.968], [4.304, 4.327, 11.267], [7.601, 5.665, 6.083], [6.919, 4.729, 8.837], [8.388, 1.962, 10.166], [6.166, 9.525, 12.318], [7.612, 5.646, 7.705], [4.185, 5.362, 9.979], [9.173, 5.46, 5.636], [8.087, 0.244, 13.646], [2.057, 3.175, 7.624], [10.387, 9.056, 6.044], [0.426, 9.704, 10.183], [5.102, 0.3, 6.029], [7.003, 5.46, 11.653], [5.566, 8.991, 8.379], [0.385, 4.878, 10.272], [10.125, 8.542, 11.064], [9.93, 4.187, 11.392], [7.103, 7.134, 5.546], [5.815, 4.343, 11.872], [1.957, 2.213, 5.21], [10.171, 4.196, 14.361], [1.336, 4.87, 5.727], [5.819, 9.585, 9.832], [6.87, 6.495, 12.846], [4.12, 2.709, 11.19], [10.039, 7.304, 10.0], [2.845, 1.386, 9.531], [7.455, 1.183, 11.306], [2.924, 4.912, 14.123], [10.237, 2.575, 14.459], [7.537, 7.718, 18.659], [1.442, 7.296, 21.244], [4.772, 4.84, 14.704], [2.218, 4.714, 17.441], [8.442, 5.93, 22.72], [10.192, 4.631, 22.348], [4.944, 2.047, 21.247], [4.944, 5.928, 22.716], [0.776, 6.085, 17.402], [8.684, 10.161, 18.929], [1.792, 2.977, 16.465], [9.272, 0.992, 15.042], [6.69, 9.88, 22.346], [6.695, 4.634, 22.347], [1.54, 9.838, 18.533], [7.0, 0.818, 18.689], [6.691, 8.407, 20.954], [1.444, 7.042, 19.08], [1.441, 2.045, 21.248], [9.631, 5.198, 17.757], [1.441, 8.736, 22.769], [8.44, 0.678, 22.723], [5.892, 8.229, 17.536], [10.285, 1.008, 18.532], [10.19, 9.882, 22.347], [3.193, 3.157, 20.962], [10.192, 3.157, 20.96], [8.439, 8.737, 22.766], [4.946, 3.487, 22.773], [0.847, 4.858, 15.311], [1.909, 0.885, 16.695], [6.732, 4.569, 16.845], [2.726, 6.894, 14.345], [4.939, 0.678, 22.718], [10.192, 8.407, 20.957], [3.192, 8.408, 20.956], [1.522, 1.943, 19.146], [8.442, 7.295, 21.241], [2.912, 8.348, 18.761], [3.662, 2.488, 17.21], [4.941, 7.296, 21.242], [3.193, 4.631, 22.349], [4.711, 7.345, 18.983], [1.443, 5.926, 22.717], [7.824, 1.918, 16.158], [8.483, 3.746, 16.995], [9.824, 10.417, 16.76], [2.509, 7.805, 16.785], [8.693, 8.666, 17.392], [10.456, 7.903, 16.742], [8.443, 3.488, 22.773], [10.325, 2.52, 17.117], [10.189, 5.878, 20.761], [8.427, 2.226, 18.932], [8.442, 2.045, 21.248], [2.68, 3.01, 14.714], [1.441, 3.485, 22.776], [3.184, 0.629, 20.762], [3.136, 4.854, 12.218], [3.192, 5.88, 20.762], [10.188, 0.629, 20.763], [3.221, 0.978, 18.44], [4.942, 8.736, 22.77], [6.689, 0.63, 20.762], [1.214, 9.584, 16.231], [4.244, 9.718, 17.972], [1.439, 0.677, 22.721], [6.694, 5.879, 20.759], [6.695, 3.158, 20.959], [3.19, 9.883, 22.347], [5.28, 2.201, 14.977], [5.129, 1.691, 19.11], [0.147, 4.491, 12.838], [4.675, 4.583, 18.589], [1.836, 9.847, 12.935], [6.786, 9.992, 17.226], [7.443, 7.743, 16.126], [8.68, 9.194, 11.49], [6.669, 6.012, 14.963]]}, "notes_on_the_results": {"known_limit": "Where our DFT code holds a lanthanide's 4f shell in the core, it uses pslibrary's PAW files with an added f projector. That projector was set by agreement with VASP, so a repeat in VASP isn't wholly independent. "}, "run_times": ["melt and quench of 2 cells with the learned potential PET-MAD, 64 runs (153 atoms): 2,595 to 5,361 s each on 4 vCPUs (AMD EPYC, Intel Xeon).", "r²SCAN relaxation in our DFT code, 128 runs (153 atoms): 208 to 2,687 s each on 16 vCPUs (AMD EPYC, Intel Xeon).", "HSE06 single point in our DFT code, 4 runs (153 atoms): 413 to 945 s each on 16 vCPUs (AMD EPYC, Intel Xeon)."]}